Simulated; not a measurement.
{"material": "amorphous SiO₂/largely crystalline HfO₂ with an oxide layer of 75% Ba and 25% W", "family": "dipole layers between amorphous silica and largely crystalline hafnia", "design": {"dopant": "W", "codopant": "Ba", "share": 75}, "added_cations_1e14_per_cm2": {"Ba": 5.44, "W": 1.81}, "method": "Learned potentials made this structure. NEP89 quenched the two films, and PET-MAD relaxed them, and then, with every mass set to 25 u, melted the middle of the stack at 5000 K, held it at 3200 K for 4.5 ps, cooled it to 1400 K in 9 ps and then to 100 K, and relaxed it. r²SCAN at 500 eV (PAW, Γ point, dipole correction) then relaxed it for up to 12 steps, towards 0.12 eV/Å. Atoms tagged 0 stayed where the potentials put them, and those tagged 2 moved as one body. The undoped stacks' and crystalline oxides' values were calculated beforehand in the DFT code, with the same PAW files. A threshold shift is the vacuum step of a blank, which is the same stack with a layer of HfO₂, less this stack's.", "check_against_measurements": "This method missed its check: for six elements, differences between mean shifts were 0.32 V off, where 0.25 was allowed and predicting no change gives 0.44. That supports a large change's direction, and not its size. The other quantities are unchecked. No measured shift was compared for Ba. No measured shift was compared for W.", "limits": "There is no silicon channel, gate metal or fixed charge, and the layer was put at the interface by hand. The potentials have no explicit long-range electrostatics. PET-MAD's energies favour large dipoles more than r²SCAN's do, so it probably exaggerates differences between layers. The slab's free faces can set its gap. The melt's height is fixed by an assumed volume for each oxide, which the added thickness mostly repeats.", "note": "This is one small glass. Its step scatters from glass to glass by 0.6 to 1.2 V, depending on the layer, so only the mean of many is a prediction. A state's shares are as the DFT code divides it among the atoms, and another division would give other shares.", "zero_of_the_shifts": "The blank only adds HfO₂ to HfO₂, which should shift nothing, yet its vacuum step lies 0.26 ± 0.05 V from that of the stack with no layer, for an unknown cause. So the zero of these shifts is unsure by about that much, and those from the blank were mostly more negative than the measured ones.", "threshold_shift_of_all_cells_V": {"mean": -1.109, "standard_error": 0.077, "cells": 126, "mean_from_the_stack_with_no_layer": -0.844}, "r2SCAN": {"vacuum_step_hafnia_less_silica_eV": -0.766, "slab_gap_eV": 2.634, "highest_filled_state_shares": {"Si": 0.04, "O": 0.93, "Hf": 0.0, "W": 0.0, "Ba": 0.03}, "lowest_empty_state_shares": {"Si": 0.02, "O": 0.39, "Hf": 0.02, "W": 0.56, "Ba": 0.01}, "threshold_shift_V": -1.166, "largest_force_left_eV_per_angstrom": 0.507, "dopants": {"Ba": {"effective_coordination_number": 5.09, "oxygen_bond_angstrom": 2.653, "share_of_its_oxygens_on_Si": 0.38, "share_of_its_oxygens_on_Hf": 0.5}, "W": {"effective_coordination_number": 4.38, "oxygen_bond_angstrom": 1.816, "share_of_its_oxygens_on_Si": 0.22, "share_of_its_oxygens_on_Hf": 0.44}}, "Si_O_Si_bridges": 45, "oxygens_on_one_Si": 7, "O_O_bonds": 0}, "structure_from_the_learned_potentials": {"cell_angstrom": [10.5, 10.5, 30.0], "elements": "Si O O O O Si Si O O O Si O Si O O Si Si O Si Si O O O O O O O Si O O Si O O O O O O O Si O Si Si O O Si O Si O O O O Si O O O O Si O O O Si O O Si O O Si O O Si Si Si O Hf Hf O O O O O O O O Hf O Hf O O O O O Hf O Hf O Hf O O O O O Hf Hf O O Hf Hf O O O O O Hf Hf O O O O Hf Hf O O O O Hf Hf O O O O Hf Hf O O Hf Hf O Hf Hf O O O Hf O W O W O O O O Ba O Ba O Ba Ba O O Ba Ba O O O", "tags": "00000101101101110010101010110010110000110110010101101101111000011010010022122212111111222121212112212111221211122211112212211211122222211221221111111111111111111111", "positions_angstrom": [[2.89, 8.423, 5.831], [7.888, 6.806, 6.179], [8.286, 2.009, 7.157], [9.665, 8.575, 5.683], [4.387, 8.602, 5.256], [7.062, 2.388, 13.58], [6.776, 9.222, 8.712], [3.458, 2.599, 10.176], [6.978, 3.951, 12.969], [8.072, 8.752, 7.849], [9.55, 9.725, 12.231], [10.218, 5.938, 10.758], [1.938, 3.24, 6.898], [7.008, 10.478, 9.726], [6.999, 6.676, 12.224], [9.267, 4.965, 9.827], [1.843, 8.073, 8.372], [3.144, 2.26, 6.418], [6.861, 8.102, 11.444], [1.388, 6.0, 6.373], [5.793, 2.075, 10.599], [4.971, 0.527, 5.666], [0.284, 8.763, 11.749], [1.742, 9.541, 5.474], [10.146, 3.613, 9.761], [8.966, 5.626, 8.367], [6.525, 7.969, 9.798], [6.79, 5.082, 11.784], [0.643, 9.047, 7.831], [0.4, 2.81, 6.594], [9.99, 1.86, 10.171], [2.182, 4.626, 6.135], [2.933, 8.995, 12.14], [5.59, 2.145, 14.331], [7.006, 9.18, 5.421], [5.868, 2.868, 6.11], [1.496, 6.551, 7.904], [10.315, 5.756, 6.075], [1.719, 8.16, 11.506], [4.264, 0.474, 12.924], [8.16, 8.385, 6.254], [7.179, 1.284, 10.75], [8.241, 2.174, 14.612], [10.125, 0.452, 6.203], [8.85, 5.644, 6.744], [1.057, 2.05, 10.814], [0.329, 9.528, 6.293], [2.111, 8.08, 9.927], [4.987, 1.571, 8.169], [8.372, 2.16, 10.203], [1.771, 6.698, 12.201], [9.874, 1.693, 7.175], [8.194, 8.944, 11.726], [5.551, 8.903, 11.998], [2.157, 7.042, 5.396], [4.169, 0.029, 10.303], [4.253, 9.826, 11.772], [2.025, 4.559, 10.933], [9.606, 9.97, 13.807], [5.635, 9.435, 7.586], [4.702, 1.822, 6.577], [6.578, 3.609, 8.472], [3.113, 8.473, 7.448], [0.851, 5.383, 11.791], [9.769, 0.591, 11.361], [1.97, 3.516, 8.483], [1.943, 3.183, 10.069], [10.328, 1.296, 8.66], [8.047, 4.34, 6.28], [4.569, 1.533, 9.739], [7.188, 3.207, 7.002], [5.518, 9.542, 5.972], [3.501, 2.228, 22.917], [10.5, 0.758, 24.31], [1.594, 7.762, 19.167], [6.996, 2.228, 22.921], [5.245, 4.715, 24.687], [5.251, 7.156, 24.738], [5.28, 8.786, 21.04], [5.252, 9.965, 24.683], [8.549, 0.904, 20.8], [8.762, 7.814, 17.118], [8.661, 8.832, 21.072], [3.677, 10.127, 20.555], [1.409, 1.572, 17.11], [0.078, 5.06, 20.492], [10.497, 4.756, 22.73], [10.495, 7.479, 22.924], [0.006, 10.007, 22.726], [7.967, 1.254, 18.1], [1.753, 9.962, 24.681], [5.42, 7.748, 19.127], [3.498, 4.756, 22.731], [3.461, 4.742, 20.601], [10.498, 2.23, 22.924], [7.173, 4.901, 20.581], [1.742, 9.124, 20.955], [3.498, 7.477, 22.927], [8.746, 4.715, 24.685], [4.516, 4.635, 16.338], [7.003, 7.475, 22.918], [1.643, 2.516, 18.912], [8.744, 7.577, 19.086], [6.967, 6.46, 19.236], [1.752, 1.904, 24.733], [3.501, 0.758, 24.308], [2.553, 10.485, 17.152], [8.744, 7.16, 24.744], [4.476, 6.25, 19.911], [7.027, 9.072, 18.973], [8.826, 3.611, 21.123], [3.504, 10.002, 22.726], [6.999, 6.009, 24.314], [8.747, 3.345, 23.212], [5.305, 3.872, 21.059], [3.576, 8.811, 19.001], [7.424, 3.736, 19.041], [0.011, 6.466, 18.8], [6.997, 0.76, 24.312], [8.748, 8.595, 23.209], [2.899, 0.812, 19.078], [1.746, 4.712, 24.685], [8.752, 9.968, 24.677], [8.889, 6.116, 20.728], [8.905, 2.37, 19.379], [1.748, 8.593, 23.209], [1.82, 6.183, 20.566], [10.382, 8.946, 19.168], [1.599, 8.778, 17.248], [5.246, 1.908, 24.74], [5.248, 3.347, 23.212], [5.251, 8.593, 23.21], [1.742, 7.154, 24.739], [6.999, 10.005, 22.729], [10.494, 6.008, 24.315], [6.966, 10.216, 20.619], [1.689, 3.541, 21.03], [1.749, 3.346, 23.21], [3.496, 6.007, 24.317], [0.286, 1.304, 19.785], [8.746, 1.908, 24.739], [7.0, 4.753, 22.73], [10.272, 10.151, 20.705], [10.468, 3.723, 18.891], [3.828, 6.23, 16.586], [7.862, 4.865, 10.609], [3.91, 1.187, 14.6], [3.115, 6.655, 15.03], [7.225, 1.228, 12.395], [0.502, 4.584, 13.11], [2.462, 6.262, 17.739], [0.221, 6.956, 15.96], [2.876, 2.588, 14.397], [8.171, 10.193, 16.174], [4.423, 0.799, 16.373], [0.156, 2.029, 13.802], [3.722, 4.781, 13.244], [5.268, 5.044, 11.294], [5.093, 7.425, 17.084], [4.993, 5.281, 8.865], [5.458, 2.526, 18.125], [2.555, 0.006, 14.986], [5.315, 0.794, 20.341], [3.255, 3.682, 18.912]]}, "structure_after_r2SCAN": {"cell_angstrom": [10.5, 10.5, 30.0], "elements": "Si O O O O Si Si O O O Si O Si O O Si Si O Si Si O O O O O O O Si O O Si O O O O O O O Si O Si Si O O Si O Si O O O O Si O O O O Si O O O Si O O Si O O Si O O Si Si Si O Hf Hf O O O O O O O O Hf O Hf O O O O O Hf O Hf O Hf O O O O O Hf Hf O O Hf Hf O O O O O Hf Hf O O O O Hf Hf O O O O Hf Hf O O O O Hf Hf O O Hf Hf O Hf Hf O O O Hf O W O W O O O O Ba O Ba O Ba Ba O O Ba Ba O O O", "tags": "00000101101101110010101010110010110000110110010101101101111000011010010022122212111111222121212112212111221211122211112212211211122222211221221111111111111111111111", "positions_angstrom": [[2.89, 8.423, 5.831], [7.888, 6.806, 6.179], [8.286, 2.009, 7.157], [9.665, 8.575, 5.683], [4.387, 8.602, 5.256], [7.231, 2.561, 13.444], [6.776, 9.222, 8.712], [3.48, 2.616, 10.152], [6.924, 4.072, 12.868], [8.072, 8.752, 7.849], [9.493, 9.818, 12.211], [10.342, 6.038, 10.622], [1.938, 3.24, 6.898], [7.04, 10.508, 9.692], [7.008, 6.733, 12.217], [9.355, 5.012, 9.808], [1.843, 8.073, 8.372], [3.144, 2.26, 6.418], [6.816, 8.15, 11.437], [1.388, 6.0, 6.373], [5.812, 2.083, 10.586], [4.971, 0.527, 5.666], [0.192, 8.746, 11.831], [1.742, 9.541, 5.474], [10.223, 3.651, 9.776], [8.966, 5.626, 8.367], [6.526, 8.005, 9.804], [6.816, 5.176, 11.666], [0.643, 9.047, 7.831], [0.4, 2.81, 6.594], [10.018, 1.889, 10.154], [2.182, 4.626, 6.135], [2.811, 9.245, 12.116], [5.89, 2.153, 14.332], [7.006, 9.18, 5.421], [5.868, 2.868, 6.11], [1.496, 6.551, 7.904], [10.315, 5.756, 6.075], [1.674, 8.3, 11.49], [4.472, 0.583, 12.802], [8.16, 8.385, 6.254], [7.225, 1.336, 10.683], [8.46, 2.499, 14.438], [10.125, 0.452, 6.203], [8.85, 5.644, 6.744], [1.084, 2.08, 10.828], [0.329, 9.528, 6.293], [2.076, 8.2, 9.921], [4.987, 1.571, 8.169], [8.405, 2.224, 10.132], [1.849, 6.809, 12.092], [9.874, 1.693, 7.175], [8.104, 9.047, 11.766], [5.42, 8.816, 11.978], [2.157, 7.042, 5.396], [4.196, 0.028, 10.245], [4.232, 9.888, 11.74], [2.108, 4.622, 10.884], [9.545, 10.086, 13.782], [5.635, 9.435, 7.586], [4.702, 1.822, 6.577], [6.578, 3.609, 8.472], [3.113, 8.473, 7.448], [0.936, 5.481, 11.696], [9.778, 0.591, 11.255], [1.97, 3.516, 8.483], [1.966, 3.214, 10.082], [10.328, 1.296, 8.66], [8.047, 4.34, 6.28], [4.584, 1.54, 9.734], [7.188, 3.207, 7.002], [5.518, 9.542, 5.972], [3.188, 3.299, 22.258], [10.188, 1.829, 23.651], [1.222, 8.69, 18.532], [6.684, 3.299, 22.262], [4.933, 5.786, 24.028], [4.939, 8.228, 24.078], [4.934, 9.789, 20.364], [4.94, 11.036, 24.024], [8.366, 1.954, 20.404], [8.357, 8.556, 16.586], [8.33, 9.892, 20.399], [3.372, 11.186, 19.983], [1.357, 2.533, 16.405], [-0.24, 6.043, 19.865], [10.185, 5.827, 22.07], [10.182, 8.55, 22.265], [-0.307, 11.078, 22.066], [7.258, 1.989, 18.146], [1.441, 11.033, 24.022], [5.045, 8.804, 18.511], [3.185, 5.828, 22.072], [3.079, 5.788, 19.882], [10.186, 3.302, 22.264], [6.858, 5.866, 19.931], [1.415, 10.123, 20.316], [3.186, 8.548, 22.268], [8.434, 5.786, 24.026], [4.336, 5.677, 15.923], [6.69, 8.546, 22.259], [1.282, 3.497, 18.166], [8.38, 8.496, 18.544], [6.504, 7.455, 18.791], [1.44, 2.975, 24.074], [3.189, 1.829, 23.649], [2.358, 11.301, 16.784], [8.432, 8.231, 24.085], [3.862, 7.221, 18.712], [6.72, 9.964, 18.306], [8.533, 4.608, 20.479], [3.192, 11.073, 22.067], [6.686, 7.08, 23.655], [8.434, 4.416, 22.553], [4.962, 5.017, 20.337], [3.238, 9.962, 18.334], [7.162, 4.728, 18.359], [-0.329, 7.402, 18.273], [6.685, 1.831, 23.653], [8.436, 9.666, 22.55], [2.483, 1.88, 18.642], [1.434, 5.783, 24.026], [8.44, 11.039, 24.018], [8.545, 7.088, 20.132], [8.569, 3.332, 18.896], [1.436, 9.664, 22.55], [1.499, 7.182, 19.999], [10.007, 9.857, 18.543], [1.226, 9.734, 16.696], [4.934, 2.98, 24.08], [4.935, 4.419, 22.553], [4.939, 9.664, 22.551], [1.43, 8.225, 24.08], [6.687, 11.076, 22.07], [10.181, 7.079, 23.656], [6.743, 11.361, 19.822], [1.368, 4.558, 20.374], [1.437, 4.417, 22.55], [3.183, 7.078, 23.658], [-0.166, 2.173, 18.832], [8.434, 2.979, 24.08], [6.687, 5.824, 22.071], [9.985, 11.134, 20.033], [10.114, 4.679, 18.279], [3.523, 7.235, 16.206], [7.994, 4.917, 10.634], [4.037, 1.572, 14.317], [2.993, 7.558, 14.566], [7.359, 1.336, 12.33], [0.482, 4.752, 13.006], [1.898, 7.222, 17.016], [-0.141, 7.963, 15.234], [3.275, 3.083, 13.878], [7.578, 10.837, 15.894], [4.305, 1.374, 16.171], [0.392, 2.285, 13.775], [3.918, 5.483, 13.2], [5.325, 5.191, 11.105], [4.727, 8.597, 16.47], [4.776, 5.089, 8.762], [5.085, 3.546, 17.611], [2.499, 0.628, 14.631], [4.987, 1.846, 19.798], [2.863, 4.683, 18.234]]}, "run_times": ["melt and quench of 2 cells with the learned potential PET-MAD, 64 runs (164 atoms): 1,806 to 5,911 s each on 4 vCPUs (AMD EPYC, Intel Xeon).", "r²SCAN relaxation, 127 runs (164 atoms): 127 to 850 s each on 16 vCPUs (AMD EPYC, Intel Xeon).", "HSE06 single point, 4 runs (164 atoms): 457 to 719 s each on 16 vCPUs (AMD EPYC)."]}